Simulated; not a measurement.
{"formula": "Eu2YbAsCl3", "space_group": "P4/mmm", "property": "band gap", "method": {"name": "HSE06, without phonons or spin–orbit coupling", "program": "our DFT code", "known_error": "In our tests on three rock-salt chalcogenides of divalent europium, HSE06's gap was 1 to 1.5 eV narrower than the measured one, and we have no test on its other compounds."}, "notes": ["With divalent europium this gap depends on the code: VASP's is usually about 0.3 eV narrower than our DFT code's.", "HSE06 with spin–orbit coupling isn't set up here for magnets.", "Spin–orbit coupling, which is left out, may change this gap.", "The remaining notes are on the crystal's structure and ground state.", "r²SCAN can make the volume of a compound of divalent Eu 5% too small. r²SCAN binds trivalent Yb too weakly, by about 0.6 eV for each Yb atom beyond its usual error, and divalent YbCl₂ by 0.4, in our tests against measurement."], "caution": "The crystal's structure or ground state is in some doubt; see the notes after the results.", "values": {"band_gap_eV": 0.67, "gap_type": "direct", "valence_top_at": "Γ", "conduction_bottom_at": "Γ", "least_direct_gap_eV": 0.67, "band_gap_with_spin_orbit_eV": null}, "structure": {"cell": {"a": 5.853, "c": 5.765}, "sites": [["Eu", "2e", 0, 0.5, 0.5], ["Yb", "1a", 0, 0, 0], ["As", "1b", 0, 0, 0.5], ["Cl", "1d", 0.5, 0.5, 0.5], ["Cl", "2f", 0, 0.5, 0]], "relaxed_in": "r²SCAN+rVV10", "starting_structure": "a calculated one from the Open Quantum Materials Database"}, "ground_state": {"method": "r²SCAN+rVV10", "program": "our DFT code", "energy_above_hull_meV_per_atom": 50, "band_gap_eV": 0.0, "band_gap_with_spin_orbit_eV": 0.0, "magnetic_order": "ferromagnetic"}, "notes_on_the_results": {"notes": ["Both edges belong to the majority spin.", "The structure was relaxed as a metal's, since r²SCAN+rVV10 leaves it no gap.", "The remaining notes are on the crystal's structure and ground state.", "r²SCAN puts europium's and ytterbium's filled 4f states too high, which often closes a gap, and then makes its magnetic order unreliable. In that functional the crystal's electrons nearly fill whole bands, so the real one may well be a semiconductor.", "Spin–orbit coupling takes the ground state's density of states at the Fermi level from 0.14 to 1.95 per eV per atom. So large a change may come from a sharp peak, and is then unreliable.", "r²SCAN+rVV10 can choose the wrong magnetic order in a metal."]}, "run_times": {"this_property": ["Our DFT code, HSE06 single point with band energies, 3 runs (7 atoms, 5×5×5 k-mesh, spin-polarised): from 6.1 min (bands at 5 k-points) to 13 min (bands at 12 k-points) on 16 vCPUs (Intel Xeon), summing to 27 min.", "Our DFT code, PBEsol+U single point, 2 runs (7 atoms, 3×3×3 k-mesh, spin-polarised): 17 to 20 s each on 4 vCPUs (Intel Xeon).", "Our DFT code, PBEsol+U search for the lowest filling of the orbitals (7 atoms, 3×3×3 k-mesh, spin-polarised, light settings): 13 s on 4 vCPUs (Intel Xeon).", "Together these used 7.2 vCPU-hours."]}}